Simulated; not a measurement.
{"formula": "Pd2GaAl", "space_group": "P2_1", "property": "orbital make-up of the electronic states", "method": {"name": "r²SCAN, with Löwdin's projections of the states", "program": "our DFT code", "known_error": "In our tests on 61 crystals, our DFT code and VASP agreed within 0.05 eV on a centre and 1 point on a share nine times in ten, but another choice of orbitals often changes a share by 10 to 60% of itself, and typically moves a centre by 0.1 eV, or by 0.3 for an early metal's d and 0.7 for a metal's p."}, "notes": ["Our DFT code projects the states on free atoms' orbitals, made orthogonal by Löwdin's method, and our own script averages over energy, so counts and shares are approximate.", "A shell's centre is the mean energy of the middle 80% of its filled states, over all its element's atoms, and its marks are the means around their 10% and 90% points. Its count includes its share of the bonds, so a formally empty shell has one too.", "Energies are from the Fermi level, and states are counted down to −12 eV, or −17 for Ga 4s, Ga 4p and Al 3p. A shell may have gaps between its marks, so its centre is a mean and needn't be a level. Weight in a distant band can pull a mark far out, and the centre too.", "Densities of states are of both spins, and are converged to about 5%, except beside narrow peaks and in dips. Those at the Fermi level are averaged over about 0.1 eV, so beside a steep edge they take in its tail.", "The rest of the states lies in shells that aren't named, such as most elements' outer s, or in no orbital, as between the atoms. Most metals' empty p shells aren't projected on, so their neighbours' counts and shares take in part of that weight."], "values": {"filled_shells": {"Pd 4d": {"electrons_per_atom": 9.3, "centre_eV": -3.67, "lower_mark_eV": -5.5, "upper_mark_eV": -2.0}, "Ga 4s": {"electrons_per_atom": 1.1, "centre_eV": -6.96, "lower_mark_eV": -9.6, "upper_mark_eV": -1.4}, "Ga 4p": {"electrons_per_atom": 2.2, "centre_eV": -3.87, "lower_mark_eV": -7.7, "upper_mark_eV": -0.6}, "Al 3p": {"electrons_per_atom": 2.1, "centre_eV": -3.97, "lower_mark_eV": -8.1, "upper_mark_eV": -0.6}}, "states_at_the_fermi_level_per_eV_per_atom": 0.25, "mean_states_per_eV_per_atom_in_ranges_from_the_fermi_level": {"−1.5 to 0 eV": 0.38, "−0.3 to 0 eV": 0.36, "0 to 0.3 eV": 0.17, "0 to 1.5 eV": 0.19}, "shares_at_the_fermi_level_percent": {"Pd 4d": 30, "Ga 4p": 26, "Al 3p": 23, "Ga 4s": 6, "the rest": 15}, "states_at_the_fermi_level_per_eV_per_atom_of_its_element": {"Pd 4d": 0.15, "Ga 4s": 0.06, "Ga 4p": 0.26, "Al 3p": 0.24}}, "structure": {"cell": {"a": 4.878, "b": 4.888, "c": 4.878, "beta": 89.94}, "sites": [["Pd", "2a", 0.1047, 0, 0.1468], ["Pd", "2a", 0.3939, 0.2097, 0.6448], ["Ga", "2a", 0.4029, 0.698, 0.8409], ["Al", "2a", 0.0925, 0.5096, 0.3446]], "relaxed_in": "r²SCAN", "starting_structure": "a calculated one from the Open Quantum Materials Database"}, "ground_state": {"method": "r²SCAN", "program": "our DFT code", "energy_above_hull_meV_per_atom": 2, "magnetic_order": "none"}, "notes_on_the_results": {"notes": ["Within 1.5 eV of the Fermi level the density of states, per eV and atom and averaged over about 0.1 eV, is highest (0.44) at −0.45 eV. Within 1.5 eV of the Fermi level it is lowest (0.10) at +0.40 eV."]}, "run_times": {"this_property": ["Our DFT code, r²SCAN single point with density of states (8 atoms, 7×7×7 k-mesh, 14×14×14 k-mesh for the density of states): 32 s on 16 vCPUs (AMD EPYC)."]}}